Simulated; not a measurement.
{"material": "amorphous SiO₂/largely crystalline HfO₂ with an oxide layer of B, at 10.9×10¹⁴ cations/cm²", "family": "thinner and thicker dipole layers between amorphous silica and largely crystalline hafnia", "design": {"dopant": "B", "codopant": null, "share": 50, "cations": 12}, "added_cations_1e14_per_cm2": {"B": 10.88}, "method": "Learned potentials made this structure. NEP89 quenched the two films, and PET-MAD relaxed them, and then, with every mass set to 25 u, melted the middle of the stack at 5000 K, held it at 3200 K for 4.5 ps, cooled it to 1400 K in 9 ps and then to 100 K, and relaxed it. r²SCAN at 500 eV (PAW, Γ point, dipole correction) then relaxed it for up to 12 steps, towards 0.12 eV/Å. Atoms tagged 0 stayed where the potentials put them, and those tagged 2 moved as one body. The undoped stacks' and crystalline oxides' values were calculated beforehand in the DFT code, with the same PAW files. A threshold shift is the vacuum step of a blank, which is the same stack with a layer of HfO₂, less this stack's. The blank's layer has as many cations as this one. What HSE06 adds to the blank is taken from a blank with eight. No cell was tested for whether bonds still join the silica to the hafnia.", "check_against_measurements": "At this dose the method failed its check. With La, Al and Y, mean shifts from the blank were 0.37 V off, where predicting no shift gives 0.29, though the three came out in the measured order. From the stack with no layer, which wasn't the check's zero, they were 0.20 V off. The measured values were interpolated or scaled from other doses, and the other elements and quantities are unchecked at this one. No measured shift was compared for B.", "limits": "There is no silicon channel, gate metal or fixed charge, and the layer was put at the interface by hand. The potentials have no explicit long-range electrostatics. PET-MAD's energies favour large dipoles more than r²SCAN's do, so it probably exaggerates differences between layers. The slab's free faces can set its gap. The melt's height is fixed by an assumed volume for each oxide, which the added thickness mostly repeats.", "note": "This is one small glass. Its step scatters from glass to glass by 0.6 to 1.2 V, depending on the layer, so only the mean of many is a prediction. A state's shares are as the DFT code divides it among the atoms, and another division would give other shares.", "zero_of_the_shifts": "The blank only adds HfO₂ to HfO₂, which should shift nothing, yet its vacuum step lies 0.41 ± 0.05 V from that of the stack with no layer, for an unknown cause. So the zero of these shifts is unsure by about that much, and those from the blank were mostly more negative than the measured ones. This layer's mean shift is negative from the blank and positive from the stack with no layer, so the calculation doesn't show which way it moves a threshold.", "threshold_shift_of_all_cells_V": {"mean": -0.184, "standard_error": 0.105, "cells": 127, "mean_from_the_stack_with_no_layer": 0.22}, "r2SCAN": {"vacuum_step_hafnia_less_silica_eV": -0.274, "slab_gap_eV": 3.597, "highest_filled_state_shares": {"O": 0.92, "Si": 0.08, "Hf": 0.0, "B": 0.0}, "lowest_empty_state_shares": {"O": 0.64, "Si": 0.36, "Hf": 0.0, "B": 0.0}, "threshold_shift_V": -0.471, "largest_force_left_eV_per_angstrom": 0.071, "dopants": {"B": {"effective_coordination_number": 3.04, "oxygen_bond_angstrom": 1.376, "share_of_its_oxygens_on_Si": 0.24, "share_of_its_oxygens_on_Hf": 0.55}}, "Si_O_Si_bridges": 42, "oxygens_on_one_Si": 10, "O_O_bonds": 0}, "structure_from_the_learned_potentials": {"cell_angstrom": [10.5, 10.5, 30.0], "elements": "O O O Si O Si O Si O O O Si Si O Si O Si O O Si O O O Si Si O O O Si Si O Si O Si O Si O Si O Si O O Si O Si O O O O Si O O O O O O O O O O Si O Si O Si O O O O O Si O Hf Hf O Hf O O O O O O Hf O Hf Hf O Hf O Hf O O O O O Hf Hf Hf O O Hf O Hf O O O O Hf Hf O O O Hf O O O Hf O O Hf O O O Hf O O O O O O Hf O Hf O O O Hf O O Hf O O Hf O O O O O B B B B O O O B B B O O B B O O O B O O O B B O O O", "tags": "111010011010001111101001000000111001010101100100101101010011110010001110222112122122121111221112111212121121212122121122212221212111212212121221111111111111111111111111111111", "positions_angstrom": [[2.58, 5.992, 10.17], [5.626, 1.374, 13.591], [4.225, 10.449, 9.719], [3.048, 6.274, 8.699], [5.136, 7.081, 12.142], [3.704, 4.766, 6.234], [3.866, 1.414, 7.744], [4.444, 0.211, 13.463], [9.204, 9.114, 14.265], [5.513, 8.206, 5.619], [3.71, 3.072, 13.711], [8.765, 9.824, 6.552], [5.03, 0.634, 8.561], [2.208, 0.648, 5.795], [9.85, 6.04, 12.624], [4.983, 9.649, 12.378], [5.534, 8.113, 8.767], [7.332, 8.575, 12.473], [8.489, 1.355, 10.021], [8.962, 6.721, 6.743], [3.25, 5.289, 12.519], [8.94, 5.704, 8.023], [10.147, 10.12, 5.707], [2.135, 5.058, 11.383], [7.987, 1.631, 8.538], [7.657, 6.452, 5.772], [0.04, 3.918, 9.18], [5.44, 9.821, 7.67], [5.764, 9.775, 6.062], [8.961, 4.293, 8.819], [3.1, 0.939, 12.91], [5.884, 8.476, 11.793], [1.322, 9.664, 10.515], [3.611, 1.467, 6.144], [2.461, 5.691, 5.631], [4.184, 6.388, 13.26], [8.666, 0.412, 7.742], [9.185, 1.389, 11.466], [1.766, 6.825, 7.878], [1.606, 10.46, 9.254], [6.324, 6.992, 7.816], [7.994, 4.215, 10.168], [5.358, 2.983, 13.589], [6.371, 1.542, 8.611], [6.106, 6.777, 6.211], [9.214, 10.393, 12.062], [8.414, 3.063, 7.889], [5.112, 5.533, 5.808], [4.025, 10.079, 14.897], [1.471, 6.856, 6.269], [6.225, 8.478, 10.148], [9.696, 7.601, 12.213], [4.819, 0.511, 5.467], [2.133, 3.55, 10.784], [8.879, 8.308, 7.148], [5.931, 3.722, 14.935], [3.632, 4.993, 7.854], [3.628, 3.132, 5.821], [0.616, 5.416, 11.829], [0.131, 2.062, 11.262], [8.889, 8.936, 12.698], [6.141, 3.754, 12.315], [1.202, 9.896, 6.214], [1.726, 8.403, 5.734], [7.703, 3.926, 11.789], [1.096, 9.805, 7.818], [4.09, 7.516, 8.897], [7.354, 10.024, 5.735], [8.359, 2.517, 12.301], [1.426, 1.581, 9.065], [0.912, 2.779, 10.045], [10.402, 6.494, 6.001], [4.116, 9.446, 24.099], [9.373, 9.441, 24.111], [5.263, 0.693, 24.533], [3.062, 9.232, 20.353], [4.635, 9.526, 17.676], [0.337, 2.441, 22.714], [1.038, 4.793, 17.98], [5.589, 5.945, 22.714], [5.259, 4.196, 24.528], [7.009, 7.677, 20.886], [4.112, 5.943, 24.098], [8.119, 2.441, 22.528], [8.06, 9.304, 20.314], [1.454, 0.693, 22.996], [6.919, 4.157, 20.895], [0.234, 1.884, 15.678], [5.933, 7.595, 17.414], [0.729, 6.638, 19.226], [0.34, 9.443, 22.716], [8.114, 5.945, 22.527], [2.214, 2.267, 19.339], [9.18, 4.284, 19.796], [2.397, 3.294, 16.637], [1.449, 7.692, 22.992], [5.538, 3.978, 19.296], [8.146, 2.434, 20.464], [0.061, 2.28, 17.688], [2.823, 0.698, 24.472], [2.88, 9.776, 16.508], [0.016, 7.688, 24.526], [3.363, 6.151, 20.51], [5.259, 7.694, 24.529], [1.338, 4.931, 20.542], [3.998, 0.722, 19.936], [8.077, 0.694, 24.489], [7.972, 6.008, 20.244], [4.114, 2.443, 24.101], [1.777, 0.501, 20.768], [2.862, 5.94, 22.509], [6.663, 2.271, 19.086], [1.45, 4.191, 22.994], [2.868, 9.454, 22.511], [6.193, 5.783, 18.947], [5.594, 9.446, 22.719], [0.507, 3.454, 19.439], [2.144, 8.062, 15.965], [2.819, 4.194, 24.467], [9.371, 2.439, 24.111], [0.334, 5.94, 22.711], [1.68, 7.743, 20.855], [8.074, 7.694, 24.484], [6.704, 4.194, 23.01], [0.016, 4.19, 24.528], [2.086, 9.613, 18.575], [2.866, 2.441, 22.51], [8.854, 1.381, 15.459], [2.82, 7.695, 24.461], [9.989, 1.773, 20.097], [0.522, 0.45, 18.68], [9.496, 7.264, 20.222], [9.368, 5.939, 24.11], [7.348, 0.605, 20.911], [8.073, 4.192, 24.484], [8.123, 9.451, 22.528], [5.448, 0.953, 18.039], [0.02, 0.69, 24.531], [4.386, 7.845, 20.582], [6.708, 0.694, 23.013], [0.41, 4.176, 15.773], [5.593, 2.443, 22.72], [6.704, 7.694, 23.011], [5.098, 5.891, 14.511], [4.118, 4.331, 20.474], [7.995, 9.77, 16.183], [4.556, 3.094, 17.778], [2.65, 6.681, 18.774], [9.012, 7.088, 17.161], [2.374, 7.155, 15.024], [5.779, 8.78, 17.986], [6.58, 6.349, 17.597], [1.869, 5.861, 15.211], [3.579, 1.249, 17.018], [8.05, 6.485, 17.966], [3.441, 2.592, 17.179], [2.757, 1.292, 20.101], [2.73, 2.082, 13.57], [8.629, 7.542, 15.933], [9.536, 9.808, 19.079], [7.855, 0.636, 16.027], [5.79, 5.032, 15.347], [8.458, 5.215, 12.442], [10.283, 7.16, 17.573], [1.012, 0.243, 16.525], [1.361, 4.167, 16.841], [6.596, 9.568, 18.803], [1.495, 2.154, 14.157], [6.323, 5.378, 16.561], [0.647, 5.33, 14.992], [8.628, 8.813, 15.454], [10.196, 5.818, 14.196], [3.133, 7.433, 13.925], [6.706, 1.124, 16.584]]}, "structure_after_r2SCAN": {"cell_angstrom": [10.5, 10.5, 30.0], "elements": "O O O Si O Si O Si O O O Si Si O Si O Si O O Si O O O Si Si O O O Si Si O Si O Si O Si O Si O Si O O Si O Si O O O O Si O O O O O O O O O O Si O Si O Si O O O O O Si O Hf Hf O Hf O O O O O O Hf O Hf Hf O Hf O Hf O O O O O Hf Hf Hf O O Hf O Hf O O O O Hf Hf O O O Hf O O O Hf O O Hf O O O Hf O O O O O O Hf O Hf O O O Hf O O Hf O O Hf O O O O O B B B B O O O B B B O O B B O O O B O O O B B O O O", "tags": "111010011010001111101001000000111001010101100100101101010011110010001110222112122122121111221112111212121121212122121122212221212111212212121221111111111111111111111111111111", "positions_angstrom": [[2.591, 6.029, 10.175], [5.959, 1.507, 13.552], [4.299, 10.432, 9.742], [3.048, 6.274, 8.699], [5.389, 7.106, 12.111], [3.704, 4.766, 6.234], [3.866, 1.414, 7.744], [4.798, 0.323, 13.405], [9.384, 9.37, 14.127], [5.513, 8.206, 5.619], [4.023, 3.182, 13.75], [8.765, 9.824, 6.552], [5.03, 0.634, 8.561], [2.208, 0.648, 5.795], [10.05, 6.14, 12.642], [5.332, 9.758, 12.319], [5.535, 8.123, 8.762], [7.593, 8.511, 12.35], [8.532, 1.465, 10.01], [8.962, 6.721, 6.743], [3.48, 5.334, 12.472], [8.94, 5.704, 8.023], [10.147, 10.12, 5.707], [2.295, 5.069, 11.41], [7.987, 1.631, 8.538], [7.657, 6.452, 5.772], [0.04, 3.918, 9.18], [5.44, 9.821, 7.67], [5.764, 9.775, 6.062], [8.961, 4.293, 8.819], [3.45, 1.063, 12.864], [6.117, 8.503, 11.74], [1.281, 9.739, 10.526], [3.611, 1.467, 6.144], [2.461, 5.691, 5.631], [4.414, 6.444, 13.221], [8.666, 0.412, 7.742], [9.276, 1.471, 11.43], [1.766, 6.825, 7.878], [1.529, 10.504, 9.245], [6.324, 6.992, 7.816], [8.03, 4.288, 10.169], [5.656, 3.102, 13.631], [6.371, 1.542, 8.611], [6.106, 6.777, 6.211], [9.311, 10.447, 11.9], [8.414, 3.063, 7.889], [5.112, 5.533, 5.808], [4.424, 10.169, 14.822], [1.471, 6.856, 6.269], [6.326, 8.484, 10.083], [9.98, 7.69, 12.183], [4.819, 0.511, 5.467], [2.242, 3.585, 10.738], [8.879, 8.308, 7.148], [6.228, 3.861, 14.98], [3.632, 4.993, 7.854], [3.628, 3.132, 5.821], [0.813, 5.401, 11.956], [0.232, 2.115, 11.241], [9.105, 9.006, 12.594], [6.339, 3.931, 12.361], [1.202, 9.896, 6.214], [1.726, 8.403, 5.734], [7.875, 4.041, 11.797], [1.096, 9.805, 7.818], [4.09, 7.516, 8.897], [7.354, 10.024, 5.735], [8.503, 2.616, 12.29], [1.448, 1.625, 9.02], [0.988, 2.836, 10.022], [10.402, 6.494, 6.001], [4.609, 9.827, 23.862], [9.866, 9.822, 23.874], [5.756, 1.074, 24.296], [3.551, 9.538, 20.138], [4.968, 9.753, 17.591], [0.83, 2.822, 22.477], [1.589, 5.038, 17.841], [6.081, 6.326, 22.477], [5.752, 4.577, 24.291], [7.534, 8.064, 20.675], [4.605, 6.324, 23.861], [8.612, 2.822, 22.291], [8.442, 9.734, 20.109], [1.947, 1.074, 22.759], [7.356, 4.519, 20.613], [0.584, 2.164, 15.571], [6.431, 7.948, 17.162], [1.24, 6.917, 19.037], [0.832, 9.824, 22.479], [8.607, 6.326, 22.29], [2.644, 2.532, 19.062], [9.663, 4.613, 19.622], [2.767, 3.483, 16.409], [1.942, 8.073, 22.755], [6.054, 4.393, 18.817], [8.562, 2.825, 20.215], [0.446, 2.597, 17.566], [3.316, 1.079, 24.235], [3.2, 9.991, 16.4], [0.509, 8.069, 24.289], [3.951, 6.462, 20.278], [5.751, 8.075, 24.292], [1.862, 5.232, 20.377], [4.463, 1.05, 19.708], [8.57, 1.075, 24.252], [8.452, 6.354, 20.068], [4.606, 2.824, 23.864], [2.249, 0.833, 20.552], [3.355, 6.321, 22.272], [7.138, 2.646, 18.759], [1.943, 4.572, 22.757], [3.36, 9.835, 22.274], [6.538, 6.321, 18.898], [6.087, 9.827, 22.482], [0.97, 3.758, 19.319], [2.294, 8.419, 15.679], [3.312, 4.576, 24.23], [9.864, 2.82, 23.874], [0.827, 6.321, 22.474], [2.176, 8.076, 20.634], [8.566, 8.075, 24.247], [7.197, 4.575, 22.773], [0.509, 4.571, 24.292], [2.452, 9.869, 18.413], [3.359, 2.822, 22.273], [9.202, 1.693, 15.329], [3.313, 8.076, 24.224], [10.416, 2.092, 19.95], [0.939, 0.772, 18.548], [10.034, 7.493, 20.002], [9.861, 6.32, 23.873], [7.71, 1.01, 20.678], [8.566, 4.574, 24.247], [8.616, 9.832, 22.291], [5.833, 1.246, 17.875], [0.513, 1.071, 24.294], [4.892, 8.197, 20.454], [7.201, 1.076, 22.776], [0.756, 4.409, 15.701], [6.086, 2.824, 22.483], [7.196, 8.075, 22.774], [5.284, 5.974, 14.528], [4.645, 4.628, 20.04], [8.579, 10.067, 16.211], [4.92, 3.305, 17.556], [3.185, 7.036, 18.578], [9.413, 7.264, 17.001], [2.579, 7.441, 14.829], [6.172, 9.094, 17.8], [6.938, 6.697, 17.533], [2.072, 6.161, 15.054], [3.969, 1.451, 16.799], [8.433, 6.649, 17.782], [3.809, 2.789, 16.972], [3.218, 1.606, 19.862], [3.053, 2.203, 13.515], [8.994, 7.798, 15.822], [9.959, 10.116, 18.926], [8.27, 0.887, 15.922], [6.001, 5.157, 15.38], [8.672, 5.321, 12.401], [10.692, 7.274, 17.378], [1.389, 0.546, 16.408], [1.774, 4.376, 16.698], [6.982, 9.911, 18.597], [1.785, 2.323, 13.994], [6.465, 5.537, 16.656], [0.861, 5.587, 14.952], [9.007, 9.078, 15.392], [10.315, 6.003, 14.234], [3.423, 7.598, 13.772], [7.044, 1.287, 16.362]]}, "run_times": ["melt and quench of 2 cells with the learned potential PET-MAD, 64 runs (174 atoms): 2,327 to 4,877 s each on 4 vCPUs (AMD EPYC, Intel Xeon).", "r²SCAN relaxation, 128 runs (174 atoms): 106 to 581 s each on 16 vCPUs (AMD EPYC, Intel Xeon).", "HSE06 single point, 4 runs (174 atoms): 406 to 969 s each on 16 vCPUs (AMD EPYC, Intel Xeon)."]}